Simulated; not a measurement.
{"series": "Sc through openings in monolayer 1T-TiS₂", "what_changes": "the opening", "about": "These values are gathered from the members' own records, and the series may have further members that aren't given here. A pair of members is compared in the methods that have both. The methods disagree on it if two put it in opposite orders, each by more than any stated margin, and it's otherwise too close to tell if one is within that margin. Signs are counted likewise. A percentage is null where the mean size is within the margin. Agreement between methods doesn't show that they're right.", "quantities": [{"quantity": "the barrier for one neutral atom to pass through, from where it lands on the upper face (0 where it falls into the opening; a low one can hide a deep trap, as it leaves out the energy to get away), in eV", "methods_and_checks": ["Plane-wave PAW DFT in our DFT code, on a neutral, free-standing sheet. r²SCAN+rVV10 (in TaS₂ and NbS₂, rev-vdW-DF2) relaxed the minima and paths, which the learned potential PET-MAD-S 1.6 proposed, and the other functionals are single points at its structures. The barriers are unchecked, as we found no measured one for a metal's passage through a known opening. Against related measurements, mostly on supported sheets or bulk crystals, r²SCAN+rVV10 missed two of our marks. Taking a top under the free atom's energy plus 0.3 eV as passable, it gave 4 of 5 reported outcomes (3 of them inferred with DFT's help), but not the only one that was blocked, Au at bilayer silica. For K on graphene it gave a binding 46% (0.46 eV) stronger, and a height just over 7% lower, than those on graphite, against marks of 25% and 7%. It met our marks on 6 bond lengths in graphene's holes (1.2% off on average; 4 are EXAFS fits of N-doped carbon powders) and on adatoms' sites and magnetism (5 of 6 right, but not Co's site). The search can miss a lower path or minimum. A second one, with other random starts and twice the effort, moved 5 of 58 random cases' barriers by over 0.1 eV: one down by 0.4 eV (53%), and four up by 8 to 14%. Another learned potential led DFT to a barrier over 0.1 eV lower in 2 of 27 (by 4 to 5%), and to such a deeper minimum in 1 of 28 (by 7% of its binding). Cells about twice as large moved 10 barriers by 0.05 eV on average (1.5% of their mean, but 45% of the smallest), and their binding energies by up to 7%, though the cases that depend most on the k-mesh weren't among them. In 4 cases VASP, on the same structures, differed by up to 0.02 eV in the barrier (at most 8%) and up to 0.13 eV in the binding energy (29% of that one)."], "members": [{"member": "no defect", "r²SCAN+rVV10": 2.77, "HSE06+rVV10": 2.46, "rev-vdW-DF2": 2.59, "RPBE": 2.53}, {"member": "one S vacancy in the upper face", "note": "A trap lies on the path, out of which the atom has to climb about 2.0 eV in r²SCAN+rVV10, more than the barrier from above.", "r²SCAN+rVV10": 1.44, "HSE06+rVV10": 1.3, "rev-vdW-DF2": 1.41, "RPBE": 1.17}, {"member": "two S vacancies, one in each face and as close as they can be", "note": "In r²SCAN+rVV10 the cell's moment is 3 μB at the upper landing and 5 at the top, so the barrier assumes that the spin changes freely on the way. ", "r²SCAN+rVV10": 0.93, "HSE06+rVV10": 0.79, "rev-vdW-DF2": 0.91, "RPBE": 1.07}], "agreement": {"margin": 0.1, "all methods": {"on_each_member's_sign": {"agree": 3, "disagree": 0}, "on_each_pair's_order": {"agree": 2, "disagree": 0, "too_close_to_tell": 1}}, "HSE06+rVV10 against r²SCAN+rVV10": {"on_each_member's_sign": {"agree": 3, "disagree": 0}, "on_each_pair's_order": {"agree": 3, "disagree": 0}, "mean_difference": -0.197, "mean_absolute_difference_as_percent_of_the_mean_size": 11.5, "mean_absolute_difference_in_changes_between_members_as_percent_of_their_mean_size": 9.2}, "rev-vdW-DF2 against r²SCAN+rVV10": {"on_each_member's_sign": {"agree": 3, "disagree": 0}, "on_each_pair's_order": {"agree": 3, "disagree": 0}, "mean_difference": -0.0767, "mean_absolute_difference_as_percent_of_the_mean_size": 4.5, "mean_absolute_difference_in_changes_between_members_as_percent_of_their_mean_size": 8.7}, "RPBE against r²SCAN+rVV10": {"on_each_member's_sign": {"agree": 3, "disagree": 0}, "on_each_pair's_order": {"agree": 2, "disagree": 0, "too_close_to_tell": 1}, "mean_difference": -0.123, "mean_absolute_difference_as_percent_of_the_mean_size": 12.6, "mean_absolute_difference_in_changes_between_members_as_percent_of_their_mean_size": 22.3}}}, {"quantity": "the atom's binding energy in the deepest minimum that was found at the opening with the sheet's atoms in their places, from the free atom (positive where it binds), in eV", "methods_and_checks": ["Plane-wave PAW DFT in our DFT code, on a neutral, free-standing sheet. r²SCAN+rVV10 (in TaS₂ and NbS₂, rev-vdW-DF2) relaxed the minima and paths, which the learned potential PET-MAD-S 1.6 proposed, and the other functionals are single points at its structures. The barriers are unchecked, as we found no measured one for a metal's passage through a known opening. Against related measurements, mostly on supported sheets or bulk crystals, r²SCAN+rVV10 missed two of our marks. Taking a top under the free atom's energy plus 0.3 eV as passable, it gave 4 of 5 reported outcomes (3 of them inferred with DFT's help), but not the only one that was blocked, Au at bilayer silica. For K on graphene it gave a binding 46% (0.46 eV) stronger, and a height just over 7% lower, than those on graphite, against marks of 25% and 7%. It met our marks on 6 bond lengths in graphene's holes (1.2% off on average; 4 are EXAFS fits of N-doped carbon powders) and on adatoms' sites and magnetism (5 of 6 right, but not Co's site). The search can miss a lower path or minimum. A second one, with other random starts and twice the effort, moved 5 of 58 random cases' barriers by over 0.1 eV: one down by 0.4 eV (53%), and four up by 8 to 14%. Another learned potential led DFT to a barrier over 0.1 eV lower in 2 of 27 (by 4 to 5%), and to such a deeper minimum in 1 of 28 (by 7% of its binding). Cells about twice as large moved 10 barriers by 0.05 eV on average (1.5% of their mean, but 45% of the smallest), and their binding energies by up to 7%, though the cases that depend most on the k-mesh weren't among them. In 4 cases VASP, on the same structures, differed by up to 0.02 eV in the barrier (at most 8%) and up to 0.13 eV in the binding energy (29% of that one)."], "members": [{"member": "no defect", "r²SCAN+rVV10": 6.17, "HSE06+rVV10": 5.47, "rev-vdW-DF2": 6.1, "RPBE": 5.55}, {"member": "one S vacancy in the upper face", "note": "In r²SCAN+rVV10 a minimum with an atom of the sheet out of its place lies 0.2 eV deeper.", "r²SCAN+rVV10": 5.77, "HSE06+rVV10": 5.42, "rev-vdW-DF2": 5.67, "RPBE": 5.12}, {"member": "two S vacancies, one in each face and as close as they can be", "note": "In its deepest minimum the guest has taken the site of one Ti, which it has pushed 3.1 Å away. That minimum still counts, as that atom keeps at least half of its bonds. ", "r²SCAN+rVV10": 5.69, "HSE06+rVV10": 5.46, "rev-vdW-DF2": 5.6, "RPBE": 5.06}], "agreement": {"margin": 0.1, "all methods": {"on_each_member's_sign": {"agree": 3, "disagree": 0}, "on_each_pair's_order": {"agree": 0, "disagree": 0, "too_close_to_tell": 3}}, "HSE06+rVV10 against r²SCAN+rVV10": {"on_each_member's_sign": {"agree": 3, "disagree": 0}, "on_each_pair's_order": {"agree": 0, "disagree": 0, "too_close_to_tell": 3}, "mean_difference": -0.427, "mean_absolute_difference_as_percent_of_the_mean_size": 7.3, "mean_absolute_difference_in_changes_between_members_as_percent_of_their_mean_size": 97.9}, "rev-vdW-DF2 against r²SCAN+rVV10": {"on_each_member's_sign": {"agree": 3, "disagree": 0}, "on_each_pair's_order": {"agree": 2, "disagree": 0, "too_close_to_tell": 1}, "mean_difference": -0.0867, "mean_absolute_difference_as_percent_of_the_mean_size": 1.5, "mean_absolute_difference_in_changes_between_members_as_percent_of_their_mean_size": 6.2}, "RPBE against r²SCAN+rVV10": {"on_each_member's_sign": {"agree": 3, "disagree": 0}, "on_each_pair's_order": {"agree": 2, "disagree": 0, "too_close_to_tell": 1}, "mean_difference": -0.633, "mean_absolute_difference_as_percent_of_the_mean_size": 10.8, "mean_absolute_difference_in_changes_between_members_as_percent_of_their_mean_size": 6.2}}}]}